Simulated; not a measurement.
{"formula": "LiLaP4O12", "space_group": "C2/c", "property": "effective masses", "method": {"name": "r²SCAN without spin–orbit coupling or phonons, as the bare bands' conductivity masses, averaged over each edge's carriers at 300 K", "program": "The DFT code and BoltzTraP2 26.3.1"}, "notes": ["A carrier's mass is the harmonic mean over directions.", "The distance to the next band is the least at one k-point, among the states within 0.1 eV of the edge.", "A density-of-states mass gives the effective density of states at 300 K, and can lie under the conductivity mass where a band isn't parabolic.", "Values are capped at 50 mₑ. A heavier mass is only rough, and the interpolation's noise can make it far too light.", "Coordinates of k are in the reciprocal axes of the conventional cell.", "The remaining notes are on the crystal's structure and ground state.", "The gap in r²SCAN is typically 20 to 30% too narrow, by our tests."], "caution": "Some of these results are doubtful; see the notes after them.", "structure": {"cell": {"a": 16.601, "b": 7.11, "c": 9.929, "beta": 126.52}, "sites": [["Li", "4e", 0, 0.1987, 0.25], ["La", "4e", 0, 0.6968, 0.25], ["P", "8f", 0.1389, 0.0618, 0.1658], ["P", "8f", 0.15, 0.3353, 0.5965], ["O", "8f", 0.0657, 0.0089, 0.2012], ["O", "8f", 0.076, 0.3926, 0.4177], ["O", "8f", 0.115, 0.2237, 0.0529], ["O", "8f", 0.1312, 0.3834, 0.7211], ["O", "8f", 0.1622, 0.1121, 0.5927], ["O", "8f", 0.2431, 0.093, 0.346]], "relaxed_in": "r²SCAN", "starting_structure": "a measured one from the Crystallography Open Database"}, "values": {"electron_mass_mₑ": "over 50", "electron_masses_by_direction_mₑ": {"along c": "over 50", "along b": "over 50", "normal to the bc plane": "over 50"}, "electron_density_of_states_mass_mₑ": "over 50", "conduction_bottom_at": "zone-boundary point k = (0.5, 0.5, 0)", "distance_to_the_next_conduction_band_eV": 0.0, "hole_mass_mₑ": 32, "hole_masses_by_direction_mₑ": {"along b": 27, "at 24° from [101]": 29, "at 10° from [10−1]": 45}, "hole_density_of_states_mass_mₑ": 22, "effective_density_of_valence_states_at_300_K_per_cm3": 2.7e+21, "valence_top_at": "near k = (0.08, 0.03, −0.31)", "distance_to_the_next_valence_band_eV": 0.0}, "ground_state": {"method": "r²SCAN", "program": "dft", "energy_above_hull_meV_per_atom": 0, "magnetic_order": "none"}, "notes_on_the_results": {"notes": ["Electrons, whose edge lies at the zone-boundary point k = (0.5, 0.5, 0): 290 mₑ along c, 690 along b and 1600 normal to the bc plane, with a harmonic mean of 540. Their density-of-states mass, with all bands and valleys, is 52 mₑ. At the edge's own wavevector, the next band lies 0.02 eV higher. Among the states within 0.1 eV of the edge, that vertical distance falls to zero.", "HSE06 puts the conduction bottom at Γ, so the electrons' masses may differ from these.", "HSE06 puts the valence top at Γ, so the holes' masses may differ from these."], "on_the_method": {"known_error": "We have no test on bands as narrow as its electrons' and holes', whose masses depend strongly on the functional, and whose real carriers often hop as small polarons."}}, "run_times": {"this_property": ["r²SCAN single point with band energies, 5 runs (36 atoms, 24 k-points): from 12 s (bands at 19 k-points) to 95 s (bands at 320 k-points) on 16 vCPUs (AMD EPYC), summing to 4.4 min.", "r²SCAN single point with band energies (36 atoms, 24 k-points, bands at 2 k-points): 18 s on 4 vCPUs (AMD EPYC).", "BoltzTraP2, band interpolation and Boltzmann transport (36 atoms, 26 bands, 227 irreducible k-points): 8 s on 4 vCPUs (AMD EPYC).", "Together these used 72 vCPU-minutes."]}}